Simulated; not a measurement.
{"formula": "MgHgCd2Se4", "space_group": "I-42m", "property": "point defect", "of": {"defect": "F on Se's site"}, "method": {"name": "HSE06 supercell at one k-point, with the atoms held where r²SCAN+rVV10 left them after a search in PBEsol, and corrected for its size", "program": "VASP 6.6.1, with our DFT code for the band gap and the permittivities, and pydefect 0.10.1 for the correction", "known_error": "Twenty donors' levels were 0.13 eV from measured ones on average, but the eight deeper than 0.1 eV were 0.3 off and the worst 1.2."}, "notes": ["Charges from +1 to −3 were calculated, in a supercell of 48 atoms whose images lie 11.3 Å apart. There, at one k-point, VASP relaxed 20 defect structures with PBEsol, and then, with r²SCAN+rVV10, the best at each charge that the defect held. A relaxation stops, often at its first step in the second functional, once it is predicted to gain under 4 meV more in the first or 8 meV in the second, and that gain is counted. One that runs out of steps may have up to 50 meV left. The size correction (after Kumagai and Oba) uses a static permittivity of 10.7 to 11.7 by axis.", "A DX centre isn't ruled out, since the search has missed that deep state of charge −1 in other such donors. Only the nearest neighbours are listed, so longer bonds may be left out.", "A shallow level's depth isn't the hybrid's own, since the model takes its mass and permittivity from the study in r²SCAN.", "The remaining notes are on the crystal's structure and ground state.", "Without spin–orbit coupling, a narrow gap in r²SCAN+rVV10 of a compound of Sb, Te, Hg or Tl can be too wide as well as too narrow.", "With spin–orbit coupling a gap in r²SCAN+rVV10 is usually too narrow, so it needn't be nearer the real one than the gap without."], "values": {"host_band_gap_eV": 1.61, "stable_charges": [1, 0], "transition_levels": [{"charges": "+1/0", "above_valence_band_eV": 1.59, "below_conduction_band_eV": 0.01, "kind": "shallow donor"}]}, "structure": {"cell": {"a": 6.058, "c": 12.169}, "sites": [["Mg", "2a", 0, 0, 0], ["Hg", "2b", 0, 0, 0.5], ["Cd", "4d", 0, 0.5, 0.25], ["Se", "8i", 0.2423, 0.2423, 0.1232]], "relaxed_in": "r²SCAN+rVV10", "starting_structure": "a calculated one from the Alexandria database"}, "ground_state": {"method": "r²SCAN+rVV10", "program": "our DFT code", "energy_above_hull_meV_per_atom": 18, "magnetic_order": "none"}, "notes_on_the_results": {"notes": ["VASP then ran HSE06 on three of the defect's structures and on the perfect cell, with the atoms held. Those are the states that were stable in r²SCAN or might become so, and the hybrid hasn't tested any other charge. The valence-band top is the perfect cell's highest level, moved by r²SCAN's step from its k-point to the true top, and the gap of 1.6 eV is HSE06's by our DFT code. These values leave out spin–orbit coupling, which narrows the ground state's gap by 0.10 eV.", "As the Fermi level rises through the gap, the defect's charge goes from +1 to 0. (+1/0) is shallow: no deeper state of its electron was found, and a hydrogen-like model with a calculated band mass of 0.13 free-electron masses binds it by roughly 0.014 eV. No negative state was found to be stable in the gap (though the crossing (+1/−1) lies only 0.04 eV inside the conduction band).", "Counting from the valence-band top, the study from r²SCAN+rVV10's energies, in the same gap, has (+1/−1) at 1.37 eV.", "At a charge of +1, it has 1 Mg at 1.86 Å and 1 Cd at 2.31 Å, where Se had 1 Mg at 2.56 Å, 2 Cd at 2.64 Å and 1 Hg at 2.67 Å, and lies 0.7 Å off the site."]}, "run_times": {"this_property": ["Our DFT code, r²SCAN single point, 2 runs (8 atoms): 10 s (75 k-points) and 16 s (200 k-points) on 4 vCPUs (Intel Xeon).", "Our DFT code, r²SCAN single point with band energies, 3 runs (8 atoms, 75 k-points): from 11 s (bands at 3 k-points) to 28 s (bands at 49 k-points) on 4 vCPUs (Intel Xeon), summing to 54 s.", "Our DFT code, HSE06 single point (8 atoms, 75 k-points): 32 s on 16 vCPUs (Intel Xeon).", "Our DFT code, r²SCAN DFPT Γ-point phonons, permittivity and Born charges with their ground state (8 atoms, 5×5×5 k-mesh, 10×10×10 k-mesh for the field's response in a reduced basis): 21 min on 16 vCPUs (Intel Xeon).", "pydefect, finite-size charge corrections, 22 runs: 2 to 3 s each on 4 vCPUs (AMD EPYC), summing to 50 s.", "Its runs, timed or not, include those on the perfect crystal, and the semilocal search for the defect's structures."]}}